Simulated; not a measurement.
{"material": "amorphous SiO₂/largely crystalline HfO₂ with an oxide layer of 50% Nb and 50% Tm", "family": "dipole layers between amorphous silica and largely crystalline hafnia", "design": {"dopant": "Tm", "codopant": "Nb", "share": 50}, "added_cations_1e14_per_cm2": {"Nb": 3.63, "Tm": 3.63}, "method": "Learned potentials made this structure. NEP89 quenched the two films, and PET-MAD relaxed them, and then, with every mass set to 25 u, melted the middle of the stack at 5000 K, held it at 3200 K for 4.5 ps, cooled it to 1400 K in 9 ps and then to 100 K, and relaxed it. r²SCAN in our DFT code at 500 eV (PAW, Γ point, dipole correction) then relaxed it for up to 12 steps, towards 0.12 eV/Å. Atoms tagged 0 stayed where the potentials put them, and those tagged 2 moved as one body. The undoped stacks' and crystalline oxides' values were calculated beforehand in our DFT code, with the same PAW files. A threshold shift is the vacuum step of a blank, which is the same stack with a layer of HfO₂, less this stack's. The learned potential is poor for open 4f shells, so it melted Lu in place of Tm, and only the DFT relaxation tells the two apart. There Tm is trivalent, with its 4f electrons held in the core, so their levels are left out of the gap.", "check_against_measurements": "This method missed its check: for six elements, differences between mean shifts were 0.32 V off, where 0.25 was allowed and predicting no change gives 0.44. That supports a large change's direction, and not its size. The other quantities are unchecked. No measured shift was compared for Nb. No measured shift was compared for Tm.", "limits": "There is no silicon channel, gate metal or fixed charge, and the layer was put at the interface by hand. The potentials have no explicit long-range electrostatics. PET-MAD's energies favour large dipoles more than r²SCAN's do, so it probably exaggerates differences between layers. The slab's free faces can set its gap. The melt's height is fixed by an assumed volume for each oxide, which the added thickness mostly repeats.", "note": "This is one small glass. Its step scatters from glass to glass by 0.6 to 1.2 V, depending on the layer, so only the mean of many is a prediction. A state's shares are as our DFT code divides it among the atoms, and another division would give other shares.", "caution": "Some of these results are doubtful; see the notes after them.", "zero_of_the_shifts": "The blank only adds HfO₂ to HfO₂, which should shift nothing, yet its vacuum step lies 0.26 ± 0.05 V from that of the stack with no layer, for an unknown cause. So the zero of these shifts is unsure by about that much, and those from the blank were mostly more negative than the measured ones. This layer's mean shift is negative from the blank and positive from the stack with no layer, so the calculation doesn't show which way it moves a threshold.", "threshold_shift_of_all_cells_V": {"mean": -0.153, "standard_error": 0.073, "cells": 128, "mean_from_the_stack_with_no_layer": 0.112}, "r2SCAN": {"vacuum_step_hafnia_less_silica_eV": -2.629, "slab_gap_eV": 2.962, "highest_filled_state_shares": {"O": 0.95, "Si": 0.03, "Hf": 0.0, "Nb": 0.0, "Tm": 0.02}, "lowest_empty_state_shares": {"O": 0.32, "Si": 0.0, "Hf": 0.04, "Nb": 0.63, "Tm": 0.01}, "threshold_shift_V": 0.702, "largest_force_left_eV_per_angstrom": 0.165, "dopants": {"Nb": {"effective_coordination_number": 4.09, "oxygen_bond_angstrom": 1.87, "share_of_its_oxygens_on_Si": 0.12, "share_of_its_oxygens_on_Hf": 0.47}, "Tm": {"effective_coordination_number": 4.81, "oxygen_bond_angstrom": 2.184, "share_of_its_oxygens_on_Si": 0.42, "share_of_its_oxygens_on_Hf": 0.37}}, "Si_O_Si_bridges": 43, "oxygens_on_one_Si": 10, "O_O_bonds": 0}, "structure_from_the_learned_potentials": {"cell_angstrom": [10.5, 10.5, 29.0], "elements": "O O O O Si O O Si Si Si O O Si O O O O Si Si O O O O O Si Si O Si O O O O O Si Si Si O Si Si Si Si O O O O O O Si O O O O O O O O O O Si Si Si O O Si O O Si O O O Si O O O O O Hf O O Hf O O O O Hf O O O O O O O Hf O Hf O Hf O O Hf O O Hf Hf Hf Hf O Hf Hf O O Hf O O Hf O O O O O O Hf Hf O Hf O O O O O Hf Hf Hf O O Hf O Hf O O Hf O O O O O Nb O Nb Nb O O O Nb Tm O O O O Tm Tm O O Tm O O O O", "tags": "101101000001100010010001011001010111111110001101100101011110111010010001211112222122122111112211122211121112211212122121211121121212222212211222111111111111111111111111", "positions_angstrom": [[3.146, 4.278, 11.762], [8.428, 9.501, 7.16], [1.171, 2.512, 9.414], [9.187, 6.696, 13.742], [6.46, 1.243, 5.683], [7.483, 9.835, 11.606], [7.334, 5.438, 5.4], [0.918, 10.482, 6.198], [5.293, 10.36, 7.928], [8.407, 6.592, 5.859], [3.147, 2.494, 5.766], [7.206, 0.302, 16.349], [6.828, 8.55, 10.902], [2.041, 4.934, 5.737], [6.105, 4.55, 7.65], [6.341, 0.931, 7.276], [5.224, 0.172, 9.515], [0.314, 2.493, 8.01], [7.405, 8.448, 7.855], [9.549, 1.225, 16.142], [0.814, 1.424, 6.92], [8.409, 8.034, 5.028], [5.873, 8.886, 7.467], [4.77, 5.222, 9.888], [0.693, 5.272, 6.604], [3.717, 7.997, 10.926], [1.554, 10.112, 9.806], [3.574, 0.929, 5.812], [9.287, 2.164, 8.403], [5.166, 2.745, 9.479], [3.861, 0.274, 7.287], [2.831, 7.548, 9.601], [2.281, 0.068, 5.3], [0.392, 9.421, 8.942], [1.634, 4.848, 11.798], [8.327, 0.514, 15.214], [5.692, 4.935, 12.44], [1.396, 6.8, 9.317], [8.949, 1.184, 9.651], [6.19, 1.253, 13.371], [1.664, 10.054, 11.44], [7.872, 6.982, 7.351], [10.147, 10.115, 5.249], [5.003, 0.852, 5.014], [5.247, 8.353, 10.618], [0.199, 7.893, 9.44], [0.218, 3.897, 7.269], [5.877, 1.494, 10.23], [0.691, 3.546, 11.876], [9.927, 5.966, 5.833], [1.153, 6.205, 7.832], [7.382, 7.399, 11.934], [7.592, 0.254, 5.023], [0.048, 4.586, 15.526], [3.555, 4.084, 7.777], [7.414, 1.448, 9.84], [5.405, 2.489, 14.187], [5.776, 1.593, 11.83], [0.772, 2.194, 10.989], [6.264, 4.364, 6.018], [4.451, 5.23, 11.498], [9.531, 10.223, 9.274], [1.219, 5.685, 10.477], [4.898, 4.13, 8.691], [9.756, 1.624, 10.986], [6.743, 2.852, 5.569], [3.355, 4.049, 6.152], [1.304, 5.714, 13.156], [0.94, 9.397, 7.402], [4.732, 4.597, 5.463], [8.635, 9.6, 5.551], [7.516, 8.381, 9.441], [4.49, 9.557, 22.171], [1.76, 1.164, 11.767], [0.544, 7.806, 20.103], [5.546, 2.534, 18.416], [9.63, 4.304, 18.771], [7.259, 0.81, 23.931], [1.961, 9.555, 21.965], [0.719, 2.557, 23.553], [7.259, 7.813, 23.942], [7.491, 5.081, 15.453], [7.259, 4.306, 23.937], [4.816, 4.311, 23.979], [4.399, 0.84, 18.636], [4.815, 7.805, 23.982], [4.494, 2.559, 22.166], [8.338, 7.745, 20.258], [8.321, 0.872, 20.23], [8.341, 4.294, 20.374], [3.069, 4.266, 20.265], [3.035, 0.839, 20.29], [5.964, 2.558, 23.56], [9.737, 9.556, 22.174], [4.339, 4.279, 18.535], [1.12, 7.631, 15.447], [6.941, 2.559, 19.885], [4.817, 0.81, 23.982], [7.21, 6.066, 21.982], [5.962, 9.557, 23.563], [0.563, 4.229, 20.162], [3.082, 7.847, 20.265], [9.378, 0.921, 18.312], [0.714, 6.058, 23.556], [1.718, 2.528, 19.796], [1.617, 9.523, 19.877], [8.33, 2.66, 18.379], [3.376, 7.807, 22.451], [5.958, 6.058, 23.563], [0.426, 9.34, 12.134], [8.895, 7.383, 16.602], [8.623, 7.809, 22.464], [3.048, 2.582, 18.289], [7.209, 9.559, 21.978], [6.901, 6.115, 19.925], [4.493, 6.059, 22.163], [10.071, 4.311, 23.984], [7.739, 1.432, 13.945], [2.012, 7.811, 23.929], [5.816, 0.751, 20.125], [9.739, 6.061, 22.17], [1.727, 6.043, 19.859], [6.989, 9.568, 19.84], [0.357, 2.751, 18.014], [3.379, 4.309, 22.448], [5.781, 7.822, 20.075], [4.393, 0.91, 16.533], [1.966, 2.56, 21.965], [3.762, 8.338, 16.476], [2.012, 4.304, 23.922], [4.318, 7.846, 18.563], [3.381, 0.808, 22.448], [8.627, 4.31, 22.463], [10.072, 0.809, 23.982], [9.742, 2.561, 22.17], [0.717, 9.555, 23.555], [0.5, 0.751, 19.601], [8.629, 0.809, 22.46], [2.012, 0.805, 23.919], [5.57, 9.537, 18.238], [9.595, 7.706, 18.548], [1.963, 6.064, 21.969], [10.07, 7.806, 23.986], [7.214, 2.563, 21.976], [6.377, 7.498, 15.256], [8.881, 9.664, 14.577], [1.95, 9.029, 16.516], [8.232, 5.858, 18.402], [4.257, 2.582, 15.619], [0.217, 6.182, 14.606], [5.796, 4.433, 19.977], [3.035, 9.229, 11.72], [5.57, 10.376, 13.896], [7.268, 6.457, 16.554], [0.689, 2.568, 15.888], [2.963, 9.629, 18.374], [3.808, 6.695, 11.888], [1.731, 0.102, 15.782], [5.77, 6.342, 17.982], [9.017, 8.867, 12.72], [6.943, 6.131, 13.519], [0.295, 5.98, 18.35], [2.558, 2.749, 15.018], [5.586, 9.592, 15.783], [4.553, 4.176, 16.514], [3.177, 6.071, 18.416], [0.556, 9.078, 17.911], [8.524, 9.559, 18.466]]}, "structure_after_r2SCAN": {"cell_angstrom": [10.5, 10.5, 29.0], "elements": "O O O O Si O O Si Si Si O O Si O O O O Si Si O O O O O Si Si O Si O O O O O Si Si Si O Si Si Si Si O O O O O O Si O O O O O O O O O O Si Si Si O O Si O O Si O O O Si O O O O O Hf O O Hf O O O O Hf O O O O O O O Hf O Hf O Hf O O Hf O O Hf Hf Hf Hf O Hf Hf O O Hf O O Hf O O O O O O Hf Hf O Hf O O O O O Hf Hf Hf O O Hf O Hf O O Hf O O O O O Nb O Nb Nb O O O Nb Tm O O O O Tm Tm O O Tm O O O O", "tags": "101101000001100010010001011001010111111110001101100101011110111010010001211112222122122111112211122211121112211212122121211121121212222212211222111111111111111111111111", "positions_angstrom": [[3.075, 4.284, 11.695], [8.428, 9.501, 7.16], [1.168, 2.48, 9.418], [8.932, 6.469, 13.702], [6.46, 1.243, 5.683], [7.379, 9.821, 11.626], [7.334, 5.438, 5.4], [0.918, 10.482, 6.198], [5.293, 10.36, 7.928], [8.407, 6.592, 5.859], [3.147, 2.494, 5.766], [6.786, 0.233, 16.294], [6.758, 8.554, 10.858], [2.041, 4.934, 5.737], [6.105, 4.55, 7.65], [6.341, 0.931, 7.276], [5.226, 0.164, 9.508], [0.314, 2.493, 8.01], [7.405, 8.448, 7.855], [9.022, 1.281, 16.101], [0.814, 1.424, 6.92], [8.409, 8.034, 5.028], [5.873, 8.886, 7.467], [4.737, 5.248, 9.849], [0.693, 5.272, 6.604], [3.694, 7.957, 10.947], [1.536, 10.065, 9.833], [3.574, 0.929, 5.812], [9.287, 2.164, 8.403], [5.159, 2.747, 9.451], [3.861, 0.274, 7.287], [2.79, 7.48, 9.66], [2.281, 0.068, 5.3], [0.375, 9.414, 8.934], [1.55, 4.805, 11.75], [7.907, 0.493, 15.13], [5.656, 4.746, 12.324], [1.347, 6.782, 9.318], [8.934, 1.182, 9.644], [5.797, 1.328, 13.335], [1.63, 10.012, 11.464], [7.872, 6.982, 7.351], [10.147, 10.115, 5.249], [5.003, 0.852, 5.014], [5.186, 8.369, 10.552], [0.167, 7.89, 9.44], [0.218, 3.897, 7.269], [5.848, 1.498, 10.2], [0.637, 3.496, 11.852], [9.927, 5.966, 5.833], [1.153, 6.205, 7.832], [7.304, 7.373, 11.858], [7.592, 0.254, 5.023], [-0.184, 4.434, 15.486], [3.555, 4.084, 7.777], [7.406, 1.459, 9.902], [4.995, 2.589, 14.085], [5.577, 1.602, 11.774], [0.762, 2.14, 10.983], [6.264, 4.364, 6.018], [4.413, 5.176, 11.44], [9.517, 10.221, 9.264], [1.116, 5.656, 10.458], [4.898, 4.13, 8.691], [9.749, 1.574, 10.99], [6.743, 2.852, 5.569], [3.355, 4.049, 6.152], [1.224, 5.664, 13.112], [0.94, 9.397, 7.402], [4.732, 4.597, 5.463], [8.635, 9.6, 5.551], [7.513, 8.404, 9.439], [3.516, 9.584, 22.017], [1.754, 1.123, 11.776], [-0.386, 7.823, 20.008], [4.517, 2.571, 18.338], [8.698, 4.335, 18.662], [6.285, 0.837, 23.776], [0.987, 9.582, 21.81], [-0.255, 2.584, 23.399], [6.284, 7.84, 23.788], [6.9, 5.103, 15.413], [6.284, 4.333, 23.782], [3.841, 4.338, 23.825], [3.515, 0.814, 18.477], [3.841, 7.832, 23.828], [3.52, 2.586, 22.012], [7.4, 7.754, 20.131], [7.364, 0.956, 20.107], [7.37, 4.319, 20.231], [2.122, 4.234, 20.058], [2.107, 0.909, 20.113], [4.99, 2.585, 23.405], [8.763, 9.583, 22.019], [3.397, 4.335, 18.344], [0.533, 7.555, 15.344], [5.977, 2.602, 19.742], [3.843, 0.836, 23.828], [6.236, 6.093, 21.827], [4.988, 9.584, 23.408], [-0.383, 4.284, 20.068], [2.156, 7.865, 20.116], [8.42, 1.012, 18.091], [-0.26, 6.085, 23.401], [0.76, 2.547, 19.628], [0.699, 9.525, 19.701], [7.32, 2.721, 18.206], [2.402, 7.834, 22.296], [4.984, 6.085, 23.408], [0.38, 9.333, 12.187], [7.851, 7.619, 16.57], [7.649, 7.836, 22.31], [1.974, 2.587, 17.939], [6.234, 9.586, 21.823], [5.976, 6.151, 19.769], [3.519, 6.086, 22.008], [9.097, 4.338, 23.83], [7.322, 1.455, 13.933], [1.038, 7.838, 23.774], [4.884, 0.759, 19.97], [8.765, 6.088, 22.015], [0.786, 6.078, 19.697], [6.131, 9.606, 19.708], [-0.629, 2.768, 18.025], [2.405, 4.336, 22.293], [4.86, 7.864, 19.951], [3.785, 0.928, 16.388], [0.991, 2.587, 21.81], [3.055, 8.403, 16.357], [1.038, 4.331, 23.768], [3.459, 7.869, 18.44], [2.407, 0.835, 22.294], [7.653, 4.336, 22.308], [9.098, 0.836, 23.828], [8.767, 2.588, 22.016], [-0.257, 9.582, 23.4], [-0.418, 0.71, 19.389], [7.655, 0.836, 22.305], [1.038, 0.832, 23.764], [4.785, 9.565, 18.079], [8.696, 7.741, 18.414], [0.989, 6.091, 21.815], [9.096, 7.833, 23.832], [6.24, 2.59, 21.821], [5.631, 7.471, 15.039], [8.569, 9.681, 14.523], [1.232, 9.029, 16.377], [7.34, 5.896, 18.275], [3.733, 2.591, 15.428], [-0.008, 5.959, 14.489], [4.833, 4.498, 19.797], [2.978, 9.149, 11.773], [5.106, 10.49, 13.874], [6.387, 6.467, 16.432], [0.403, 2.403, 16.067], [2.147, 9.647, 18.249], [3.924, 6.673, 11.935], [1.048, 0.156, 15.722], [4.871, 6.382, 17.839], [8.925, 8.828, 12.69], [6.68, 6.127, 13.395], [-0.621, 5.987, 18.205], [2.074, 2.629, 14.758], [5.006, 9.604, 15.709], [3.792, 4.21, 16.359], [2.265, 6.123, 18.261], [-0.166, 8.922, 17.748], [7.767, 9.606, 18.478]]}, "notes_on_the_results": {"known_limit": "Where our DFT code holds a lanthanide's 4f shell in the core, it uses pslibrary's PAW files with an added f projector. That projector was set by agreement with VASP, so a repeat in VASP isn't wholly independent. "}, "run_times": ["melt and quench of 2 cells with the learned potential PET-MAD, 64 runs (168 atoms): 2,195 to 6,364 s each on 4 vCPUs (AMD EPYC, Intel Xeon).", "r²SCAN relaxation in our DFT code, 128 runs (168 atoms): 156 to 834 s each on 16 vCPUs (AMD EPYC, Intel Xeon).", "HSE06 single point in our DFT code, 4 runs (168 atoms): 662 to 961 s each on 16 vCPUs (AMD EPYC)."]}